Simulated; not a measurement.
{"formula": "AgPdGaO4", "space_group": "Imma", "property": "surface energy and band edges", "of": {"face": "(1 0 1)", "termination": "half a plane of Ga, with Ag at 0.70 Å beneath it as cut"}, "method": {"name": "r²SCAN on a slab, with HSE06 for the band edges that are marked so", "program": "dft", "known_error": "In our tests on ten faces, ionisation energies were on average 0.4 eV off in HSE06 and 0.8 in r²SCAN, and up to 1.1 and 1.7 too low (MgO), and seven faces' affinities 0.3 and 0.4 eV off on average, and up to 0.9 and 1.2; the surface energy is untested."}, "notes": ["The band edges given are the crystal's own.", "The surface stress is rough: in our test on one face of a metal, it went from 0.8 to 1.9 N/m with the mesh and the thickness.", "The cut leaves half of one plane on each side, and a face that ends in a whole plane can have very different values.", "The cut breaks 8.9 Ga–O (1.99 to 2.03 Å) and 6.0 Ag–O (2.22 Å) bonds per nm², for the two new faces together.", "The slab is bare and stoichiometric. A learned potential (PET-OMat) chose its cut and starting positions, from which r²SCAN relaxed it, with its middle held. A reconstruction may have been missed.", "The remaining notes are on the crystal's structure and ground state.", "r²SCAN puts Cu's and Ag's filled d levels too high, so such a compound's gap is typically 0.8 to 1.5 eV too narrow, and can close."], "caution": "Some of these results are doubtful; see the notes after them.", "structure": {"cell": {"a": 6.026, "b": 6.33, "c": 8.724}, "sites": [["Ag", "4e", 0, 0.25, 0.6406], ["Pd", "4a", 0, 0, 0], ["Ga", "4c", 0.25, 0.25, 0.25], ["O", "8h", 0, 0.0462, 0.2313], ["O", "8i", 0.2132, 0.25, 0.0183]], "relaxed_in": "r²SCAN", "starting_structure": "a calculated one from the Alexandria database", "slab": {"atoms": 140, "thickness_A": 24.8, "surface_cell": {"a": 6.33, "b": 10.6, "gamma": 90.0}}}, "values": {"surface_energy_J_per_m2": 1.46, "ionisation_energy_eV": 5.37, "electron_affinity_eV": 4.97, "ionisation_energy_hse06_eV": 5.47, "electron_affinity_hse06_eV": 4.23, "work_function_eV": 5.2, "gap_at_face_eV": 0.0, "tensile_surface_stress_averaged_over_directions_N_per_m": 0.1, "outer_atoms_move_out_from_slab_middle_A": {"Ga": -0.17}}, "ground_state": {"method": "r²SCAN", "program": "dft", "energy_above_hull_meV_per_atom": 46, "magnetic_order": "none"}, "notes_on_the_results": {"notes": ["The face has states of its own at the Fermi level. Moments or a larger reconstruction could open a gap and lower the energy.", "HSE06 was run on a mesh that is coarse for a slab with no gap, so its band edges are less sure.", "HSE06 changes the step in potential across the face by 0.6 eV, far more than usual, so its band edges are less sure.", "Another cut of this face, which the learned potential puts about as low or lower, wasn't calculated to the end or failed a check."]}, "run_times": {"this_property": ["The learned potential PET-OMat, first guess at the structure, which DFT may not use (14 atoms): 11 s on 4 vCPUs (Intel Xeon).", "The learned potential PET-OMat, screening and relaxations of candidate slabs, 3 runs (at most 128 atoms): from 2.4 min (1 face) to 11 min (12 faces) on 16 vCPUs, summing to 17 min.", "r²SCAN single point, 24 runs: from 14 s (28 atoms, 128 k-points) to 7.6 min (140 atoms, 49 k-points, cell with vacuum) on 16 vCPUs, summing to 46 min.", "r²SCAN single point, 3 runs (14 atoms): from 15 s (175 k-points) to 49 s (200 k-points) on 4 vCPUs, summing to 83 s.", "r²SCAN relaxation in a fixed cell, 8 runs (cell with vacuum): from 71 s (84 atoms, 9 k-points, 6 steps) to 7.6 min (140 atoms, 25 k-points, 5 steps) on 16 vCPUs (AMD EPYC), summing to 22 min.", "HSE06 single point with band energies (14 atoms, 108 k-points, bands at 6 k-points): 28 s on 16 vCPUs (AMD EPYC).", "r²SCAN single point with band energies, 2 runs (14 atoms, bands at 1 k-point): 17 s (108 k-points) and 18 s (5×5×5 k-mesh) on 4 vCPUs (Intel Xeon).", "r²SCAN single point with band energies, 2 runs (140 atoms, cell with vacuum): 5.8 min (16 k-points, bands at 16 k-points) and 5.8 min (54 k-points, bands at 14 k-points) on 16 vCPUs (AMD EPYC).", "HSE06 single point, 3 runs (84 atoms, cell with vacuum): from 2.6 min (4 k-points) to 11 min (8 k-points) on 16 vCPUs (AMD EPYC), summing to 24 min.", "Together these used 32 vCPU-hours.", "These runs were for 6 cuts of its faces together."]}}